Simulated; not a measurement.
{"material": "amorphous Si₇₇Zn₂₃ oxide", "nominal_atomic_percent": {"O": 63.9, "Si": 27.8, "Zn": 8.3}, "how_its_cells_were_made": "The learned potential PET-MAD-S 1.6 cooled 6 melts of about 101 atoms (starting temperature 3800 to 4300 K) at 83 to 96 K/ps, with its pressure corrected to DFT's, to 45% of their starting temperature, and then to 300 K in a few ps. VASP, in r²SCAN+rVV10 without spin, then relaxed each glass's atoms and volume at 0 K. Springs kept the hot anions from pairing. So fast a quench leaves more disorder than a real glass has, and the composition may really crystallise or unmix.", "cell": "Number 3 of 6. One cell's values scatter about the glass's.", "atoms_in_the_cell": {"O": 64, "Si": 28, "Zn": 8}, "structure": {"method": "A learned potential's quench, last relaxed in r²SCAN+rVV10 by our DFT code.", "cubic_cell_side_angstrom": 11.396, "positions_angstrom": {"O": [[10.53, 3.29, 2.67], [1.73, 4.21, 7.61], [8.91, 8.54, 9.53], [5.4, 8.02, 2.06], [5.49, 10.15, 3.78], [8.81, 3.63, 4.58], [2.09, 3.72, 10.07], [2.11, 4.74, 0.99], [3.63, 8.75, 9.54], [2.81, 2.32, 6.07], [1.82, 6.98, 5.15], [7.23, 6.59, 0.85], [3.59, 8.85, 5.09], [5.81, 8.26, 10.87], [4.33, 2.14, 3.77], [4.66, 6.95, 7.92], [3.85, 4.77, 5.25], [9.05, 10.29, 2.97], [3.9, 9.87, 0.42], [8.86, 2.51, 0.78], [8.28, 11.06, 9.86], [10.78, 8.29, 7.35], [4.54, 6.13, 0.4], [2.49, 6.25, 9.18], [0.74, 3.73, 5.29], [4.25, 4.34, 2.31], [6.53, 5.61, 9.18], [11.34, 5.0, 11.0], [8.1, 3.52, 8.6], [6.78, 1.25, 8.55], [1.77, 1.28, 3.84], [6.28, 2.75, 1.85], [5.58, 10.68, 9.88], [7.03, 3.85, 10.99], [10.51, 0.8, 1.78], [6.73, 1.21, 11.24], [0.43, 1.84, 7.11], [2.97, 6.73, 2.39], [7.6, 9.21, 4.74], [9.84, 6.86, 0.69], [9.26, 1.48, 7.49], [3.05, 10.23, 2.92], [0.3, 2.67, 0.45], [3.86, 1.89, 1.24], [10.17, 8.81, 4.88], [8.63, 7.67, 2.89], [2.39, 8.22, 7.42], [5.52, 6.51, 4.47], [8.63, 5.06, 2.29], [7.39, 1.44, 3.96], [7.16, 2.5, 6.34], [1.09, 9.53, 5.59], [10.49, 5.66, 3.98], [10.85, 9.89, 9.57], [3.65, 0.08, 5.21], [4.23, 4.42, 8.56], [8.98, 5.47, 10.03], [0.17, 9.88, 2.29], [6.07, 5.09, 6.69], [6.28, 3.92, 4.37], [11.06, 7.12, 9.67], [9.55, 10.04, 0.47], [10.57, 10.79, 6.85], [10.38, 1.1, 4.99]], "Si": [[7.23, 2.59, 0.56], [7.4, 2.81, 4.77], [1.13, 4.0, 11.34], [8.6, 6.57, 1.69], [7.67, 4.61, 9.71], [10.28, 6.14, 10.69], [7.84, 2.18, 7.74], [2.65, 4.65, 8.86], [6.81, 0.34, 9.88], [4.7, 2.77, 2.3], [10.51, 1.0, 6.57], [4.75, 9.42, 10.49], [10.46, 8.42, 8.93], [3.3, 7.53, 8.55], [8.93, 8.93, 3.87], [9.59, 4.47, 3.45], [5.43, 5.04, 5.19], [2.22, 8.37, 5.84], [3.15, 1.55, 4.7], [3.99, 10.22, 4.28], [5.76, 7.21, 0.71], [10.21, 10.59, 1.84], [3.47, 5.47, 1.47], [10.94, 9.4, 6.17], [9.35, 9.96, 10.28], [1.44, 3.01, 6.57], [10.36, 2.33, 1.33], [5.37, 5.49, 8.07]], "Zn": [[0.1, 2.31, 4.12], [3.46, 6.31, 4.21], [7.14, 11.08, 4.22], [0.6, 5.6, 5.0], [3.51, 8.56, 1.91], [3.77, 0.1, 1.27], [1.2, 10.9, 3.4], [6.16, 8.17, 3.89]]}}, "density": {"method": "The volume that VASP's r²SCAN+rVV10 gave after the learned potential's quench.", "known_error": "It was 4% from the measured density (root mean square) in 45 oxide glasses and dense films.", "g_per_cm3": 2.62}, "thermal_conductivity": {"method": "Calculated by the harmonic theory of Allen and Feldman, in r²SCAN+rVV10 without spin, by our plane-wave PAW DFT code. That relaxed the cell's atoms again at its volume, to 0.003 eV/Å, and found its force constants by perturbation theory, at 500 eV and Γ. They were interpolated to 4×4×4 wavevectors, with the long-ranged forces of the Born charges. A mode's diffusivity sums its couplings to the others by the heat flux, and we gave that sum's delta function a Gaussian's standard deviation of 1.4 meV, which is four spacings of the lower half of the modes. The modes have Bose–Einstein statistics, and the structure is frozen at every temperature. Anharmonicity, the long free paths of sound waves, any electrons' heat and a film's interfaces are left out.", "known_error": "It usually reads low, and it failed its check on films. For about 55 bulk oxide glasses at room temperature, it gave a median 0.8 of the measured value, and 0.65 to 1.1 for eight in ten. About a quarter of those were measured as diffusivities, which we multiplied by our own heat capacities. For 19 oxide and nitride films the median was 0.8 too, but that range was 0.5 to 1.6, and it predicted the changes between one laboratory's films no better than assuming none. In–Zn and In–Ga–Zn oxides read 0.45 to 0.75, and no oxide of Hf or Zr could be checked. Other temperatures are nearly unchecked, and the cold values can be much lower still, as Si₃N₄'s was at 100 K.", "cautions": ["Some of these results are doubtful; see the notes after them."], "at_300_k_w_per_m_k": 0.857, "along_x_y_and_z_at_300_k_w_per_m_k": [0.828, 0.929, 0.815], "by_temperature_w_per_m_k": {"100 K": 0.453, "150 K": 0.611, "200 K": 0.72, "250 K": 0.798, "300 K": 0.857, "400 K": 0.939, "500 K": 0.991, "600 K": 1.02}, "notes_on_the_results": {"cautions": ["In this cell, some interpolated modes away from Γ are imaginary, and are left out."]}}, "dielectric_response": {"method": "Perturbation theory in r²SCAN+rVV10 by our DFT code, on a shifted 2×2×2 mesh, with the ions' part from the harmonic modes at Γ. One soft mode can dominate that part in a cell.", "known_error": "These weren't themselves checked against measurements. In 356 oxide cells both constants were a median 2% above those of a method in VASP, whose static constant erred by about 25% against measured oxides. That one was 1.6 to 1.8 times too high for five of nine films with much La or Zr, and only 0.4 to 0.6 of the four highest measured constants, those of Nb₂O₅, SrTa₂O₆, LaLuO₃ and a bismuth borate.", "electronic_dielectric_constant": 2.3, "static_dielectric_constant": 5.22, "mean_born_charges_e": {"O": -1.64, "Si": 3.22, "Zn": 1.88}}, "run_times": ["r²SCAN+rVV10 relaxation, perturbation theory with a field and Allen–Feldman sums in our DFT code (100 atoms): 491 s on 16 vCPUs (AMD EPYC)."]}